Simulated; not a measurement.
{"formula": "La2GeBrCl", "space_group": "P3m1", "property": "one free layer's structure and bands, and the energy to peel it off the crystal", "method": {"name": "r²SCAN+rVV10, with HSE06 for the gap that is marked so", "program": "dft", "known_error": "In our tests its exfoliation energies lay within the wide scatter of measurements for three crystals and 35% under the one measurement for a fourth, the gaps of 11 monolayers were on average a fifth narrower than tunnelling spectra give on a substrate (which itself narrows them), and the ionisation energies of three dichalcogenides were within 0.15 eV of the usual values on a substrate, so that with the narrow gaps their affinities came out 0.4 to 0.6 eV too large, while wide-gap BN's ionisation energy was 1.5 eV too small. Those tests were all without HSE06."}, "notes": ["A layer's two faces differ, and the crystal's layers all point one way, so the free layer's energy includes that of the field across it, which the crystal lacks.", "The layer is polar, so its ionisation energies and affinities are for its lower face and then its upper one, by the heights in its structure.", "The layer's values leave out spin–orbit coupling.", "The shortest contact between the crystal's layers is Br–Cl.", "The layer was relaxed with about 14 Å of vacuum between its images, keeping its symmetry, and wasn't tested for distortions or unstable vibrations. Its cell is converged to about 0.3% by its stress, with any steps made between relaxations in fixed cells.", "The space group and the ground state are the bulk crystal's, as are the sizes of the errors in the later notes, though their warnings about the method hold for the layer too."], "caution": "Some of these results are doubtful; see the notes after them.", "structure": {"free_layer": {"layer_group_in_its_standard_setting": "p3m1", "cell": {"a": 4.38, "b": 4.38, "gamma": 120.0}, "columns": ["element", "x", "y", "height_Å"], "atoms": [["La", 0.3333, 0.6667, -1.835], ["La", 0.0, 0.0, 1.595], ["Ge", 0.6667, 0.3333, -0.115], ["Br", 0.3333, 0.6667, 3.382], ["Cl", 0.0, 0.0, -3.382]], "relaxed_in": "r²SCAN+rVV10"}, "bulk_crystal": {"cell": {"a": 4.417, "c": 9.284}, "sites": [["La", "1a", 0, 0, 0], ["La", "1b", "1/3", "2/3", 0.3671], ["Ge", "1c", "2/3", "1/3", 0.1863], ["Br", "1a", 0, 0, 0.5585], ["Cl", "1b", "1/3", "2/3", 0.8436]], "relaxed_in": "r²SCAN+rVV10", "starting_structure": "a calculated one from the Open Quantum Materials Database"}}, "values": {"exfoliation_energy_meV_per_Å2": 14.2, "exfoliation_energy_meV_per_atom": 48, "layer_band_gap_eV": 0.66, "layer_gap_is_direct": null, "layer_least_direct_gap_eV": 0.72, "layer_least_direct_gap_at": "M", "layer_band_gap_hse06_eV": 0.78, "layer_ionisation_energy_eV": [4.58, 4.9], "layer_electron_affinity_eV": [3.92, 4.24], "layer_step_in_vacuum_level_eV": 0.32, "layer_magnetic_order": "none", "layer_thickness_between_outermost_nuclei_Å": 6.76, "layer_strain_when_freed_percent": -0.8, "layer_spacing_in_the_crystal_Å": 9.28, "shortest_contact_between_layers_Å": 3.68}, "ground_state": {"method": "r²SCAN+rVV10", "program": "dft", "energy_above_hull_meV_per_atom": 3, "magnetic_order": "none"}, "notes_on_the_results": {"notes": ["The layer's gap comes out indirect, with its valence top at Γ and its conduction bottom at M, but by under 0.1 eV, too little for the method to settle.", "In HSE06, by the DFT code, at the same positions and without spin–orbit coupling or a dipole correction, the layer's gap is 0.78 eV, indirect by 0.13 eV. The crystal's gap in HSE06 is 0.72 eV.", "The remaining notes are on the crystal's structure and ground state.", "At its size, the gap in r²SCAN+rVV10 is typically 20 to 40% too narrow, by our tests, and can be under half the real one."]}, "run_times": {"this_property": ["r²SCAN+rVV10 single point, 8 runs (5 atoms): from 8 s (49 k-points, cell with vacuum) to 22 s (196 k-points) on 4 vCPUs (Intel Xeon), summing to 1.8 min.", "r²SCAN+rVV10 relaxation in a fixed cell, 3 runs (5 atoms, 49 k-points, cell with vacuum): from 11 s (5 steps) to 21 s (4 steps) on 4 vCPUs, summing to 50 s.", "r²SCAN+rVV10 single point with band energies, 2 runs (5 atoms, 49 k-points, cell with vacuum): 17 s (bands at 33 k-points) and 24 s (bands at 72 k-points) on 4 vCPUs (Intel Xeon).", "HSE06 single point with band energies, 2 runs (5 atoms): 19 s (72 k-points, bands at 1 k-point, cell with vacuum) and 19 s (108 k-points, bands at 3 k-points) on 16 vCPUs (AMD EPYC).", "Together these used 23 vCPU-minutes."]}}